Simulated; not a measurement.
{"pair": "Fe–Ir", "atomic_numbers": [26, 77], "series": ["Short-range repulsion between Fe and another atom", "Short-range repulsion between Ir and another atom"], "about": "The energy of two neutral atoms as they're pushed together, over that of the separate atoms in the same method. It sets how an ion scatters and slows in plasma etching, sputtering and implantation. Each value is that of the lowest electronic state found with the nuclei at rest. A real collision can be too fast to stay in that state, and can eject electrons, and in a solid the neighbours change the last few eV.", "method": "All-electron calculations in PySCF, spin-unrestricted, with scalar relativity (spin-free X2C), Gaussian nuclei, density fitting and no spin–orbit coupling. The basis is Dyall's uncontracted all-electron triple-zeta one, to which we added even-tempered diffuse functions, and d and f functions in its gaps. It has no counterpoise correction. Of the functionals, r²SCAN is the main one, and only ωB97M-V has a term for dispersion.", "search": "At each distance r²SCAN searched the spins and the numbers of filled σ, π, δ and φ orbitals, in the like double-zeta basis, with real orbitals and the symmetry C2v. It moved one electron at a time, tried the neighbouring distances' configurations and orbitals, and tried opposite spins on the two atoms. The other methods ranked up to twelve of its configurations within 2 eV of its lowest, in that basis. Its own lowest few and each of theirs were then run in the triple-zeta basis, where each method gives its lowest. They all start from r²SCAN's orbitals, so they can miss a state that it puts higher or lacks, as where Hartree–Fock would part the two spins further, or slide into another of the same symmetry. No solution's stability was tested, so one may be a saddle point, and too high. For each free atom, up to eight within 2 eV were run in every method. A d-block atom was also run from every high-spin filling of its s and d orbitals, and of their hybrids. Under about 100 eV, Hartree–Fock then made a like search of its own for the pair, and gives the lower of its two results. MP2 and CCSD(T) weren't run on that search's states.", "correlated_methods": "CCSD(T) is unrestricted MP2 in the triple-zeta basis, plus the difference between CCSD(T) and MP2 in the double-zeta one, without its highest empty orbitals. For the pair it's the lowest over the configurations that are lowest in r²SCAN, ωB97M-V or MP2. A run with an amplitude over 0.6 has broken down, and isn't counted, for the pair or for an atom. CCSD(T) also needs the same Hartree–Fock determinant in both bases. So under 100 eV it isn't given where a jump in the difference between their MP2 correlation energies suggests otherwise, as at about 0.2% of points. MP2 and CCSD(T) correlate the outer 17 of the 103 electrons, and are given only at distances where a gap still lies between those and the rest. In MP2 tests of four heavy pairs that freeze shallow shells, that raised the repulsion by up to 4% at 20 to 110 eV, and by up to 16% at a few eV.", "formulas": "ZBL, Kr–C and Molière aren't calculations of this pair. They're the general screened Coulomb formulas that simulators of sputtering and implantation use, with the last two on Firsov's screening length, as in SDTrimSP's manual (Mutzke et al., report IPP 2019-02).", "numerical_checks": "A sample of 89 pairs was searched again, about twice as widely. Atoms with open d shells are the hardest to search, and there is one such atom in 39 of those pairs, and two in 14. Of the sample's 1845 distances, the second search was over 0.05 eV lower at 5 (at worst by 0.08 eV, for Mg–La at 2.2 Å, or 4% of its energy of 2.11 eV), and the first at 4 (at worst by 0.12 eV, for Br–Zr at 2 Å, or 7.1% of its energy of -1.67 eV). At 24 test geometries of 12 pairs, a much finer grid, exact integrals on the same density, and dropping fewer nearly dependent functions each moved r²SCAN's repulsion by at most 0.004 eV, and at most 0.7%.", "lab_check": "This sort of pair hasn't been checked against measurements, which we have only for pairs of noble gases. Pairs of noble gases missed our check against 26 curves of 14 pairs, which were fitted to the scattering of fast beams between 1954 and 1974, and mostly come from one review (Leonas, Sov. Phys. Usp. 15, 266 (1973)). At the middles of those curves, from 0.4 to 78 eV, r²SCAN's closest approach is off by a mean 5.4% (the mark was 5%, the signed mean is +3.7% and the worst 13%), CCSD(T)'s by 5.4% and the ZBL formula's by 9.7%. In its changes between pairs, of a mean 0.61 Å, r²SCAN is off by 21% (the mark was a third), with the right sign in 219 of the 222 over 0.1 Å.", "doubts": ["All the methods lack spin–orbit coupling, which is strong in Ir. In rough tests of six pairs with W, Pt, Pb or Bi (smeared r²SCAN without spin, in the double-zeta basis), it raised the repulsion by 8 to 48% at 2 to 5 eV, and moved it by up to 5% near 35 eV, and by at most 0.6% over 200 eV. So the last few eV are probably too low, and the free atom's spin needn't be the real one's.", "Some of these results are doubtful; see the notes after them."], "free_atoms_in_r²SCAN": {"Fe": {"spin": 4, "highest_filled_level_eV": -4.53}, "Ir": {"spin": 3, "highest_filled_level_eV": -5.71}}, "energies_eV": [{"distance_Å": 0.3, "r²SCAN": 10919.9, "LDA": 10897.1, "PBE0": 10914.4, "ωB97M-V": 10919.2, "Hartree–Fock": 10928.0, "MP2": 10922.6, "CCSD(T)": 10923.8, "ZBL": 11848.9, "Kr–C": 10915.0, "Molière": 11718.7}, {"distance_Å": 0.35, "r²SCAN": 7222.1, "LDA": 7203.4, "PBE0": 7218.2, "ωB97M-V": 7222.0, "Hartree–Fock": 7230.6, "MP2": 7224.6, "CCSD(T)": 7225.9, "ZBL": 7912.1, "Kr–C": 7251.2, "Molière": 8159.5}, {"distance_Å": 0.4, "r²SCAN": 4883.2, "LDA": 4868.9, "PBE0": 4880.3, "ωB97M-V": 4883.4, "Hartree–Fock": 4888.0, "ZBL": 5469.8, "Kr–C": 4976.6, "Molière": 5855.3}, {"distance_Å": 0.45, "r²SCAN": 3411.9, "LDA": 3400.1, "PBE0": 3409.9, "ωB97M-V": 3412.7, "Hartree–Fock": 3416.7, "ZBL": 3887.7, "Kr–C": 3506.5, "Molière": 4292.7}, {"distance_Å": 0.5, "r²SCAN": 2450.7, "LDA": 2440.6, "PBE0": 2449.2, "ωB97M-V": 2451.8, "Hartree–Fock": 2455.7, "ZBL": 2826.0, "Kr–C": 2525.2, "Molière": 3196.9}, {"distance_Å": 0.6, "r²SCAN": 1320.2, "LDA": 1312.4, "PBE0": 1319.7, "ωB97M-V": 1322.0, "Hartree–Fock": 1327.0, "ZBL": 1573.7, "Kr–C": 1379.8, "Molière": 1833.1}, {"distance_Å": 0.7, "r²SCAN": 718.6, "LDA": 712.8, "PBE0": 718.4, "ωB97M-V": 720.0, "Hartree–Fock": 723.6, "ZBL": 923.6, "Kr–C": 795.0, "Molière": 1084.2}, {"distance_Å": 0.8, "r²SCAN": 402.5, "LDA": 398.1, "PBE0": 402.6, "ωB97M-V": 403.9, "Hartree–Fock": 407.6, "ZBL": 563.7, "Kr–C": 476.0, "Molière": 655.1}, {"distance_Å": 0.9, "r²SCAN": 232.8, "LDA": 228.9, "PBE0": 233.1, "ωB97M-V": 234.1, "Hartree–Fock": 238.5, "MP2": 234.0, "CCSD(T)": 235.2, "ZBL": 354.8, "Kr–C": 293.2, "Molière": 402.3}, {"distance_Å": 1.0, "r²SCAN": 137.1, "LDA": 133.4, "PBE0": 137.6, "ωB97M-V": 138.5, "Hartree–Fock": 143.8, "MP2": 137.7, "CCSD(T)": 139.5, "ZBL": 229.1, "Kr–C": 184.3, "Molière": 250.2}, {"distance_Å": 1.1, "r²SCAN": 80.8, "LDA": 76.91, "PBE0": 81.13, "ωB97M-V": 81.84, "Hartree–Fock": 88.55, "MP2": 80.38, "CCSD(T)": 82.63, "ZBL": 151.3, "Kr–C": 117.7, "Molière": 157.1}, {"distance_Å": 1.2, "r²SCAN": 46.86, "LDA": 43.06, "PBE0": 47.37, "ωB97M-V": 47.99, "Hartree–Fock": 55.49, "MP2": 45.69, "CCSD(T)": 48.56, "ZBL": 101.9, "Kr–C": 76.11, "Molière": 99.51}, {"distance_Å": 1.3, "r²SCAN": 26.66, "LDA": 22.93, "PBE0": 27.34, "ωB97M-V": 27.93, "Hartree–Fock": 36.09, "MP2": 24.76, "CCSD(T)": 28.22, "ZBL": 69.92, "Kr–C": 49.66, "Molière": 63.47}, {"distance_Å": 1.4, "r²SCAN": 14.75, "LDA": 11.09, "PBE0": 15.59, "ωB97M-V": 16.18, "Hartree–Fock": 24.71, "MP2": 12.33, "CCSD(T)": 16.19, "ZBL": 48.76, "Kr–C": 32.64, "Molière": 40.72}, {"distance_Å": 1.5, "r²SCAN": 7.556, "LDA": 4.213, "PBE0": 8.798, "ωB97M-V": 9.421, "Hartree–Fock": 16.63, "MP2": 5.403, "CCSD(T)": 9.63, "ZBL": 34.52, "Kr–C": 21.59, "Molière": 26.26}, {"distance_Å": 1.6, "r²SCAN": 2.645, "LDA": -0.04, "PBE0": 4.108, "ωB97M-V": 4.897, "Hartree–Fock": 11.31, "MP2": 4.383, "CCSD(T)": 4.603, "ZBL": 24.78, "Kr–C": 14.35, "Molière": 17.01}, {"distance_Å": 1.8, "r²SCAN": -2.004, "LDA": -4.542, "PBE0": -0.664, "ωB97M-V": 0.205, "Hartree–Fock": 4.84, "MP2": -0.368, "ZBL": 13.23, "Kr–C": 6.422, "Molière": 7.217}, {"distance_Å": 2.0, "r²SCAN": -3.298, "LDA": -5.672, "PBE0": -2.214, "ωB97M-V": -1.57, "Hartree–Fock": 2.063, "MP2": -1.588, "CCSD(T)": -2.092, "ZBL": 7.342, "Kr–C": 2.911, "Molière": 3.101}], "closest_approach": {"about": "The turning point of a head-on collision with that energy in the centre-of-mass frame, by interpolating each method's energies.", "values": [{"energy_eV": 1, "distance_Å": {"r²SCAN": 1.649, "LDA": 1.571, "PBE0": 1.704, "ωB97M-V": 1.749, "MP2": 1.722, "CCSD(T)": 1.732, "ZBL": 2.751, "Kr–C": 2.274, "Molière": 2.272}, "formulas'_errors_in_%_of_r²SCAN's_distance": {"ZBL": 66.8, "Kr–C": 37.9, "Molière": 37.7}, "of_the_methods_but_Hartree–Fock": {"spread_in_%_of_r²SCAN's_distance": 10.8, "against_ZBL": "all stop the atoms closer together"}}, {"energy_eV": 3, "distance_Å": {"r²SCAN": 1.591, "LDA": 1.524, "PBE0": 1.632, "ωB97M-V": 1.66, "Hartree–Fock": 1.912, "MP2": 1.655, "CCSD(T)": 1.649, "ZBL": 2.325, "Kr–C": 1.992, "Molière": 2.008}, "formulas'_errors_in_%_of_r²SCAN's_distance": {"ZBL": 46.2, "Kr–C": 25.3, "Molière": 26.2}, "of_the_methods_but_Hartree–Fock": {"spread_in_%_of_r²SCAN's_distance": 8.5, "against_ZBL": "all stop the atoms closer together"}}, {"energy_eV": 10, "distance_Å": {"r²SCAN": 1.461, "LDA": 1.413, "PBE0": 1.479, "ωB97M-V": 1.49, "Hartree–Fock": 1.63, "MP2": 1.424, "CCSD(T)": 1.494, "ZBL": 1.894, "Kr–C": 1.689, "Molière": 1.724}, "formulas'_errors_in_%_of_r²SCAN's_distance": {"ZBL": 29.6, "Kr–C": 15.6, "Molière": 18.0}, "of_the_methods_but_Hartree–Fock": {"spread_in_%_of_r²SCAN's_distance": 5.5, "against_ZBL": "all stop the atoms closer together"}}, {"energy_eV": 30, "distance_Å": {"r²SCAN": 1.279, "LDA": 1.259, "PBE0": 1.283, "ωB97M-V": 1.287, "Hartree–Fock": 1.348, "MP2": 1.27, "CCSD(T)": 1.289, "ZBL": 1.542, "Kr–C": 1.42, "Molière": 1.47}, "formulas'_errors_in_%_of_r²SCAN's_distance": {"ZBL": 20.5, "Kr–C": 11.0, "Molière": 14.9}, "of_the_methods_but_Hartree–Fock": {"spread_in_%_of_r²SCAN's_distance": 2.4, "against_ZBL": "all stop the atoms closer together"}}, {"energy_eV": 100, "distance_Å": {"r²SCAN": 1.06, "LDA": 1.053, "PBE0": 1.061, "ωB97M-V": 1.062, "Hartree–Fock": 1.075, "MP2": 1.06, "CCSD(T)": 1.064, "ZBL": 1.205, "Kr–C": 1.137, "Molière": 1.199}, "formulas'_errors_in_%_of_r²SCAN's_distance": {"ZBL": 13.7, "Kr–C": 7.3, "Molière": 13.1}, "of_the_methods_but_Hartree–Fock": {"spread_in_%_of_r²SCAN's_distance": 1.0, "against_ZBL": "all stop the atoms closer together"}}, {"energy_eV": 300, "distance_Å": {"r²SCAN": 0.853, "LDA": 0.851, "PBE0": 0.853, "ωB97M-V": 0.854, "Hartree–Fock": 0.856, "ZBL": 0.938, "Kr–C": 0.895, "Molière": 0.961}, "formulas'_errors_in_%_of_r²SCAN's_distance": {"ZBL": 9.9, "Kr–C": 4.9, "Molière": 12.7}, "of_the_methods_but_Hartree–Fock": {"spread_in_%_of_r²SCAN's_distance": 0.4, "against_ZBL": "all stop the atoms closer together"}}, {"energy_eV": 1000, "distance_Å": {"r²SCAN": 0.645, "LDA": 0.644, "PBE0": 0.645, "ωB97M-V": 0.646, "Hartree–Fock": 0.646, "ZBL": 0.685, "Kr–C": 0.657, "Molière": 0.716}, "formulas'_errors_in_%_of_r²SCAN's_distance": {"ZBL": 6.1, "Kr–C": 1.9, "Molière": 10.9}, "of_the_methods_but_Hartree–Fock": {"spread_in_%_of_r²SCAN's_distance": 0.2, "against_ZBL": "all stop the atoms closer together"}}, {"energy_eV": 3000, "distance_Å": {"r²SCAN": 0.4691, "LDA": 0.4685, "PBE0": 0.469, "ωB97M-V": 0.4691, "Hartree–Fock": 0.4693, "ZBL": 0.4904, "Kr–C": 0.4734, "Molière": 0.511}, "formulas'_errors_in_%_of_r²SCAN's_distance": {"ZBL": 4.5, "Kr–C": 0.9, "Molière": 9.0}, "of_the_methods_but_Hartree–Fock": {"spread_in_%_of_r²SCAN's_distance": 0.1, "against_ZBL": "all stop the atoms closer together"}}]}, "momentum_transfer_cross_section": {"about": "The classical scattering integral of 1 − cos θ over the impact area, at that energy in the centre-of-mass frame, by our own quadrature. A calculated curve counts only where it's positive, so the pair's attraction is left out. The nuclear stopping is the energy that the moving atom loses to one at rest, integrated over the impact area, and so is that area times half its loss in a head-on collision. It's for the elements' mean masses, and leaves out electronic stopping.", "values": [{"energy_eV": 100, "area_Å²": {"r²SCAN": 4.0, "LDA": 3.93, "PBE0": 4.0, "ωB97M-V": 4.0, "MP2": 3.97, "CCSD(T)": 4.02, "ZBL": 5.28, "Kr–C": 4.65, "Molière": 5.1}, "formulas'_errors_in_%_of_r²SCAN's_area": {"ZBL": 32.1, "Kr–C": 16.3, "Molière": 27.5}, "nuclear_stopping": {"Fe on Ir": {"energy_in_the_laboratory_eV": 129, "eV_Å²": {"r²SCAN": 180.0, "ZBL": 238.0}}, "Ir on Fe": {"energy_in_the_laboratory_eV": 444, "eV_Å²": {"r²SCAN": 620.0, "ZBL": 819.0}}}}, {"energy_eV": 300, "area_Å²": {"r²SCAN": 2.66, "LDA": 2.65, "PBE0": 2.66, "ωB97M-V": 2.67, "ZBL": 3.27, "Kr–C": 2.97, "Molière": 3.37}, "formulas'_errors_in_%_of_r²SCAN's_area": {"ZBL": 22.7, "Kr–C": 11.3, "Molière": 26.6}, "nuclear_stopping": {"Fe on Ir": {"energy_in_the_laboratory_eV": 387, "eV_Å²": {"r²SCAN": 360.0, "ZBL": 441.0}}, "Ir on Fe": {"energy_in_the_laboratory_eV": 1333, "eV_Å²": {"r²SCAN": 1240.0, "ZBL": 1520.0}}}}, {"energy_eV": 1000, "area_Å²": {"r²SCAN": 1.57, "LDA": 1.56, "PBE0": 1.56, "ωB97M-V": 1.57, "ZBL": 1.8, "Kr–C": 1.66, "Molière": 1.95}, "formulas'_errors_in_%_of_r²SCAN's_area": {"ZBL": 15.1, "Kr–C": 6.0, "Molière": 24.8}, "nuclear_stopping": {"Fe on Ir": {"energy_in_the_laboratory_eV": 1291, "eV_Å²": {"r²SCAN": 705.0, "ZBL": 811.0}}, "Ir on Fe": {"energy_in_the_laboratory_eV": 4442, "eV_Å²": {"r²SCAN": 2430.0, "ZBL": 2790.0}}}}, {"energy_eV": 3000, "area_Å²": {"r²SCAN": 0.877, "LDA": 0.875, "PBE0": 0.876, "ωB97M-V": 0.877, "ZBL": 0.963, "Kr–C": 0.894, "Molière": 1.06}, "formulas'_errors_in_%_of_r²SCAN's_area": {"ZBL": 9.9, "Kr–C": 2.0, "Molière": 20.7}, "nuclear_stopping": {"Fe on Ir": {"energy_in_the_laboratory_eV": 3872, "eV_Å²": {"r²SCAN": 1180.0, "ZBL": 1300.0}}, "Ir on Fe": {"energy_in_the_laboratory_eV": 13326, "eV_Å²": {"r²SCAN": 4080.0, "ZBL": 4480.0}}}}]}, "electronic_states": {"about": "In r²SCAN. The screening is the energy as a share of the bare nuclei's repulsion. The spin is the excess of electrons with one spin over those with the other, or 2S. Where S² is well over S(S + 1), the determinant mixes several spin states, and its spin needn't be the true ground state's. Other methods' spins are given where their lowest configuration's differs. A dipole is positive if the second atom's end is. The next configuration's energy is over the lowest's, and is given only where one that was run lies within 1 eV. It has to differ in its numbers of σ, π, δ or φ electrons, or of doubly filled orbitals.", "values": [{"distance_Å": 0.3, "screening": 0.114, "electrons": "35 σ, 44 π, 20 δ, 4 φ", "spin": 1, "S²": 0.76, "highest_filled_level_eV": -6.01, "dipole_D": -1.26, "next_configuration_eV": 0.56, "starts_tried": 6}, {"distance_Å": 0.35, "screening": 0.0877, "electrons": "36 σ, 43 π, 20 δ, 4 φ", "spin": 1, "S²": 0.75, "highest_filled_level_eV": -6.2, "dipole_D": -1.3, "next_configuration_eV": 0.5, "starts_tried": 6}, {"distance_Å": 0.4, "screening": 0.0678, "electrons": "37 σ, 42 π, 20 δ, 4 φ", "spin": 3, "S²": 3.75, "highest_filled_level_eV": -4.82, "dipole_D": 0.77, "next_configuration_eV": 0.31, "starts_tried": 12}, {"distance_Å": 0.45, "screening": 0.0533, "electrons": "37 σ, 42 π, 20 δ, 4 φ", "spin": 3, "S²": 3.76, "highest_filled_level_eV": -4.69, "dipole_D": 1.43, "next_configuration_eV": 0.63, "starts_tried": 13}, {"distance_Å": 0.5, "screening": 0.0425, "electrons": "37 σ, 42 π, 20 δ, 4 φ", "spin": 3, "S²": 3.76, "highest_filled_level_eV": -4.47, "dipole_D": 2.42, "next_configuration_eV": 0.85, "starts_tried": 14}, {"distance_Å": 0.6, "screening": 0.0275, "electrons": "37 σ, 42 π, 20 δ, 4 φ", "spin": 3, "S²": 3.76, "highest_filled_level_eV": -4.47, "dipole_D": 2.22, "next_configuration_eV": 0.64, "starts_tried": 17}, {"distance_Å": 0.7, "screening": 0.0174, "electrons": "38 σ, 42 π, 19 δ, 4 φ", "spin": 3, "S²": 3.82, "highest_filled_level_eV": -4.78, "dipole_D": -0.9, "next_configuration_eV": 0.6, "starts_tried": 30}, {"distance_Å": 0.8, "screening": 0.0112, "electrons": "38 σ, 42 π, 19 δ, 4 φ", "spin": 3, "S²": 3.81, "highest_filled_level_eV": -4.57, "dipole_D": -0.85, "next_configuration_eV": 0.75, "starts_tried": 25}, {"distance_Å": 0.9, "screening": 0.00727, "electrons": "38 σ, 42 π, 19 δ, 4 φ", "spin": 3, "S²": 3.82, "highest_filled_level_eV": -4.5, "dipole_D": -0.79, "next_configuration_eV": 0.58, "starts_tried": 23}, {"distance_Å": 1.0, "screening": 0.00476, "electrons": "38 σ, 42 π, 19 δ, 4 φ", "spin": 3, "S²": 3.83, "highest_filled_level_eV": -4.4, "dipole_D": -0.63, "spin_in_other_methods": {"LDA": 1}, "next_configuration_eV": 0.25, "starts_tried": 21}, {"distance_Å": 1.1, "screening": 0.00308, "electrons": "39 σ, 40 π, 20 δ, 4 φ", "spin": 1, "S²": 0.75, "highest_filled_level_eV": -3.69, "dipole_D": -0.22, "next_configuration_eV": 0.13, "starts_tried": 18}, {"distance_Å": 1.2, "screening": 0.00195, "electrons": "39 σ, 40 π, 20 δ, 4 φ", "spin": 1, "S²": 0.75, "highest_filled_level_eV": -3.76, "dipole_D": -0.08, "next_configuration_eV": 0.41, "starts_tried": 33}, {"distance_Å": 1.3, "screening": 0.0012, "electrons": "39 σ, 40 π, 20 δ, 4 φ", "spin": 1, "S²": 0.75, "highest_filled_level_eV": -3.83, "dipole_D": 0.05, "next_configuration_eV": 0.61, "starts_tried": 36}, {"distance_Å": 1.4, "screening": 0.000716, "electrons": "39 σ, 40 π, 20 δ, 4 φ", "spin": 1, "S²": 0.76, "highest_filled_level_eV": -3.92, "dipole_D": 0.11, "spin_in_other_methods": {"Hartree–Fock": 3}, "next_configuration_eV": 0.33, "starts_tried": 39}, {"distance_Å": 1.5, "screening": 0.000393, "electrons": "39 σ, 42 π, 18 δ, 4 φ", "spin": 5, "S²": 8.79, "highest_filled_level_eV": -4.49, "dipole_D": 0.06, "spin_in_other_methods": {"LDA": 1, "PBE0": 1, "ωB97M-V": 1, "MP2": 1}, "next_configuration_eV": 0.03, "starts_tried": 45}, {"distance_Å": 1.6, "screening": 0.000147, "electrons": "39 σ, 42 π, 18 δ, 4 φ", "spin": 5, "S²": 8.8, "highest_filled_level_eV": -4.55, "dipole_D": -0.41, "spin_in_other_methods": {"ωB97M-V": 3}, "next_configuration_eV": 0.42, "starts_tried": 41}, {"distance_Å": 1.8, "screening": -0.000125, "electrons": "39 σ, 42 π, 18 δ, 4 φ", "spin": 5, "S²": 8.82, "highest_filled_level_eV": -4.72, "dipole_D": -1.37, "spin_in_other_methods": {"Hartree–Fock": 7}, "next_configuration_eV": 0.63, "starts_tried": 38}, {"distance_Å": 2.0, "screening": -0.000229, "electrons": "39 σ, 42 π, 18 δ, 4 φ", "spin": 5, "S²": 8.82, "highest_filled_level_eV": -4.29, "dipole_D": -2.01, "spin_in_other_methods": {"Hartree–Fock": 3}, "next_configuration_eV": 0.47, "starts_tried": 43}]}, "convergence_with_the_basis": [{"distance_Å": 0.45, "r²SCAN_eV": {"double_zeta": 3456.5, "triple_zeta": 3411.9, "quadruple_zeta": 3408.1}, "triple_over_quadruple_in_%": 0.1}, {"distance_Å": 0.9, "r²SCAN_eV": {"double_zeta": 238.0, "triple_zeta": 232.8, "quadruple_zeta": 231.8}, "triple_over_quadruple_in_%": 0.4}, {"distance_Å": 1.3, "r²SCAN_eV": {"double_zeta": 27.62, "triple_zeta": 26.66, "quadruple_zeta": 26.47}, "triple_over_quadruple_in_%": 0.7}, {"distance_Å": 1.6, "r²SCAN_eV": {"double_zeta": 2.807, "triple_zeta": 2.645, "quadruple_zeta": 2.621}, "triple_over_quadruple_in_%": 0.9}], "against_VASP": {"about": "How close VASP's PAW files can come. These are other runs than those above: r²SCAN without spin and with Fermi smearing of 0.3 eV, for the pair and its atoms, so that both codes treat spin and occupations alike. The values are free energies. VASP had its PBE-made files, a cubic box of 11 Å and the stated cutoff. Its error is against PySCF with all electrons, and includes those of its frozen cores, its overlapping spheres, its cutoff and its box, and that of PySCF's basis. The box's reached 3.5% in tests with Cs, at 3 eV. VASP's error is given as a percentage only where the all-electron repulsion is over 3 eV. A null is a run that didn't converge or finish, as VASP's may not where its spheres overlap far.", "values": [{"distance_Å": 1.0, "all_electrons_eV": 133.3, "VASP_eV": {"Fe and Ir at 400 eV": 62.25, "Fe_pv and Ir at 400 eV": 92.01, "Fe_sv_GW and Ir_sv_GW at 900 eV": 175.6}, "error_in_%": {"Fe and Ir at 400 eV": -53.3, "Fe_pv and Ir at 400 eV": -31.0, "Fe_sv_GW and Ir_sv_GW at 900 eV": 31.7}}, {"distance_Å": 1.1, "all_electrons_eV": 76.84, "VASP_eV": {"Fe and Ir at 400 eV": 35.71, "Fe_pv and Ir at 400 eV": 51.9, "Fe_sv_GW and Ir_sv_GW at 900 eV": 98.62}, "error_in_%": {"Fe and Ir at 400 eV": -53.5, "Fe_pv and Ir at 400 eV": -32.5, "Fe_sv_GW and Ir_sv_GW at 900 eV": 28.3}}, {"distance_Å": 1.2, "all_electrons_eV": 43.1, "VASP_eV": {"Fe and Ir at 400 eV": 19.82, "Fe_pv and Ir at 400 eV": 28.6, "Fe_sv_GW and Ir_sv_GW at 900 eV": 53.14}, "error_in_%": {"Fe and Ir at 400 eV": -54.0, "Fe_pv and Ir at 400 eV": -33.6, "Fe_sv_GW and Ir_sv_GW at 900 eV": 23.3}}, {"distance_Å": 1.3, "all_electrons_eV": 22.96, "VASP_eV": {"Fe and Ir at 400 eV": 10.48, "Fe_pv and Ir at 400 eV": 15.35, "Fe_sv_GW and Ir_sv_GW at 900 eV": 27.04}, "error_in_%": {"Fe and Ir at 400 eV": -54.4, "Fe_pv and Ir at 400 eV": -33.1, "Fe_sv_GW and Ir_sv_GW at 900 eV": 17.8}}, {"distance_Å": 1.4, "all_electrons_eV": 10.98, "VASP_eV": {"Fe and Ir at 400 eV": 4.825, "Fe_pv and Ir at 400 eV": 7.673, "Fe_sv_GW and Ir_sv_GW at 900 eV": 12.47}, "error_in_%": {"Fe and Ir at 400 eV": -56.1, "Fe_pv and Ir at 400 eV": -30.1, "Fe_sv_GW and Ir_sv_GW at 900 eV": 13.5}}, {"distance_Å": 1.5, "all_electrons_eV": 3.859, "VASP_eV": {"Fe and Ir at 400 eV": 1.139, "Fe_pv and Ir at 400 eV": 2.868, "Fe_sv_GW and Ir_sv_GW at 900 eV": 4.376}, "error_in_%": {"Fe and Ir at 400 eV": -70.5, "Fe_pv and Ir at 400 eV": -25.7, "Fe_sv_GW and Ir_sv_GW at 900 eV": 13.4}}, {"distance_Å": 1.6, "all_electrons_eV": -0.384, "VASP_eV": {"Fe and Ir at 400 eV": -1.437, "Fe_pv and Ir at 400 eV": -0.4, "Fe_sv_GW and Ir_sv_GW at 900 eV": -0.196}}, {"distance_Å": 1.8, "all_electrons_eV": -4.254, "VASP_eV": {"Fe and Ir at 400 eV": -4.334, "Fe_pv and Ir at 400 eV": -4.022, "Fe_sv_GW and Ir_sv_GW at 900 eV": -4.212}}, {"distance_Å": 2.0, "all_electrons_eV": null, "VASP_eV": {"Fe and Ir at 400 eV": -5.096, "Fe_pv and Ir at 400 eV": -5.023, "Fe_sv_GW and Ir_sv_GW at 900 eV": -5.119}}, {"distance_Å": 2.2, "all_electrons_eV": -4.826, "VASP_eV": {"Fe and Ir at 400 eV": -4.781, "Fe_pv and Ir at 400 eV": -4.77, "Fe_sv_GW and Ir_sv_GW at 900 eV": -4.815}}]}, "notes_on_the_results": {"doubts": ["At 2 Å a coupled-cluster amplitude is over 0.25, so one determinant describes the pair poorly, and MP2 and CCSD(T) are less sure there.", "At 1.3, 1.4, 1.5 Å MP2 is over 1.5 eV and over 10% from CCSD(T), so its second order isn't enough there."]}, "run_times": ["a free atom's levels in PySCF, in r²SCAN and then Hartree–Fock, to choose its frozen core, 2 runs (1 atoms): 9 to 10 s each on 16 vCPUs (AMD EPYC).", "all-electron runs of a free atom in PySCF: a search of its configurations in r²SCAN, and then LDA, PBE0, ωB97M-V, Hartree–Fock, MP2 and CCSD(T), 2 runs (1 atoms): 88 to 340 s each on 16 vCPUs (AMD EPYC).", "all-electron runs of the pair at each distance in PySCF: a search of its configurations in r²SCAN, and then LDA, PBE0, ωB97M-V, Hartree–Fock, MP2 and CCSD(T) (2 atoms): 15,621 s on 32 vCPUs (AMD EPYC).", "a search of the pair's configurations, in all-electron Hartree–Fock in PySCF (2 atoms): 6,939 s on 32 vCPUs (AMD EPYC).", "all-electron runs of a free atom in PySCF, from each high-spin filling of its s and d orbitals: r²SCAN, LDA, PBE0, ωB97M-V, Hartree–Fock, MP2 and CCSD(T), 2 runs (1 atoms): 106 to 779 s each on 16 vCPUs (AMD EPYC).", "all-electron r²SCAN single points without spin in PySCF, of the pair and its atoms (2 atoms): 404 s on 16 vCPUs (AMD EPYC)."]}